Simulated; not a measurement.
{"formula": "WMoSe4", "space_group": "Cmm2", "property": "point defect", "of": {"defect": "W vacancy"}, "method": {"name": "r²SCAN+rVV10 supercell at one k-point, searched from several starting structures in PBEsol, corrected for its size, and set against HSE06's band edges", "program": "VASP 6.6.1, with our DFT code for the band edges and the permittivity, and pydefect 0.10.1 for the correction", "known_error": "This sort of defect wasn't checked systematically, but donors' levels deeper than 0.1 eV were 0.4 eV from measured ones on average, and anion vacancies' 0.6 eV; formation energies were 0.5 eV off for Schottky and Frenkel pairs, nearly all in halides, and a like calculation of neutral oxygen vacancies was 0.8 eV off."}, "notes": ["Charges from +2 to −4 were calculated, in a supercell of 48 atoms whose images lie 10.1 Å apart. There, at one mean-value k-point, away from Γ, VASP relaxed 56 defect structures with PBEsol, and then, with r²SCAN+rVV10, the best at each charge that the defect held. A relaxation stops, often at its first step in the second functional, once it is predicted to gain under 4 meV more in the first or 8 meV in the second, and that gain is counted. One that runs out of steps may have up to 50 meV left. The size correction (after Kumagai and Oba) uses a static permittivity of 6.2 to 15.4 by axis."], "caution": "Some of these results are doubtful; see the notes after them.", "values": {"host_band_gap_eV": 1.5, "stable_charges": [0, -1, -2, -3], "transition_levels": [{"charges": "0/-1", "above_valence_band_eV": 0.53, "below_conduction_band_eV": 0.97}, {"charges": "-1/-2", "above_valence_band_eV": 0.92, "below_conduction_band_eV": 0.58}, {"charges": "-2/-3", "above_valence_band_eV": 1.25, "below_conduction_band_eV": 0.25}], "formation_energy_with_fermi_level_at_valence_band_top_eV": {"+2": 3.74, "+1": 3.54, "0": 3.48, "-1": 4.01, "-2": 4.93, "-3": 6.18, "-4": 7.92}, "formation_energy_with_fermi_level_in_mid_gap_eV": 3.26, "growth_for_these_energies": {"favours_the_defect": "most", "chemical_potentials_from_elements_at_0_K_eV": {"W": -1.85}, "in_equilibrium_with": ["the phases into which the crystal would decompose, in its place", "elemental Se", "solid W₂MoSe₆ from our own calculations", "solid MoSe₂ from the Materials Project"]}, "opposite_growth": {"chemical_potentials_from_elements_at_0_K_eV": {"W": 0.0}, "in_equilibrium_with": ["the phases into which the crystal would decompose, in its place", "elemental W"], "adds_to_formation_energy_eV": 1.85}, "capture_of_a_carrier": {"charge_before": -2, "captures": "hole", "zero_phonon_line_eV": 0.92, "relaxation_energy_eV": 0.07, "mean_phonon_energy_meV": null, "huang_rhys_factor": null, "classical_barrier_to_nonradiative_capture_eV": null, "emission_peak_if_radiative_eV": 0.84, "emission_width_at_300_K_eV": 0.15}}, "structure": {"cell": {"a": 3.311, "b": 13.329, "c": 5.713}, "sites": [["W", "2a", 0, 0, 0], ["Mo", "2b", 0, 0.5, 0.4978], ["Se", "4e", 0, 0.1247, 0.3323], ["Se", "4e", 0, 0.3756, 0.8327]], "relaxed_in": "r²SCAN+rVV10", "starting_structure": "a calculated one from the Open Quantum Materials Database"}, "ground_state": {"method": "r²SCAN+rVV10", "program": "our DFT code", "energy_above_hull_meV_per_atom": 6, "magnetic_order": "none"}, "notes_on_the_results": {"notes": ["Aligned by the mean electrostatic potential, HSE06's valence-band top lies 0.20 eV below r²SCAN+rVV10's, and its conduction-band bottom 0.21 eV above r²SCAN+rVV10's, whose gap is 1.08 eV with the supercell's settings. These values leave out spin–orbit coupling, which narrows the ground state's gap by 0.04 eV. Unless it is said below, a deep level stays put while those edges move, so its depth changes by that edge's shift.", "No positive state was found to be stable in the gap (though the crossing (+1/0) lies only 0.05 eV inside the valence band).", "At a charge of −3, with one unpaired electron and 44% of the atoms' spin on two Mo, its 6 nearest Se (at first 2.53 Å away) move by up to 0.2 Å outwards and 0.1 Å inwards. At a charge of −2, with two unpaired electrons and 58% of the atoms' spin on three Mo, its 6 nearest Se (at first 2.53 Å away) move by up to 0.1 Å outwards and 0.2 Å inwards. At a charge of −1, with three unpaired electrons and 74% of the atoms' spin on four Mo and two Se, its 6 nearest Se (at first 2.53 Å away) move by up to 0.2 Å outwards and 0.2 Å inwards. At a charge of 0, with two unpaired electrons and 80% of the atoms' spin on two Mo and four Se, its 6 nearest Se (at first 2.53 Å away) move by up to 0.1 Å outwards and 0.1 Å inwards.", "These energies put the crystal 6 meV per atom above its competing phases of other formulas, which is within the functional's error, so it is taken as level with them, which narrows the chemical potentials' range or fixes them.", "At a charge of −2 the defect can capture a hole from the valence-band top, which frees 0.92 eV. The atoms then move, by 4.1 amu^½ Å in mass-weighted distance, and give 0.07 eV to phonons, so the emission peaks at 0.84 eV. They relax too little within the cell for the phonons' energy to be told from noise, but by a classical estimate the band is 0.15 eV wide at half its height at 300 K. As it came, that energy is 20 meV, for a Huang–Rhys factor of 3.6, which is only for information. The two states' parabolas cross 2.4 eV up, which is the classical barrier to capture without light. Any error in HSE06's gap passes into these energies. With so little relaxation the barrier can't be told from noise either. In our tests in GaN, this method's emission peaks were 0.15 to 0.9 eV too low.", "At a charge of −2 or above, the vacancy's holes can bond the anions around it in many ways. So further starting structures brought those anions together, or moved one towards the empty site. The most promising new structures, if any, were also relaxed in r²SCAN+rVV10, and count where it finds them clearly lower. A still lower one isn't ruled out. The spin isn't settled, since with no unpaired electrons the charge of 0 lies only about 0.03 eV higher than with two; and with one unpaired electron the charge of −1 lies only about 0.01 eV higher than with three; and with no unpaired electrons the charge of −2 lies only about 0.02 eV higher than with two; and with three unpaired electrons the charge of −3 lies only about 0.09 eV higher than with one. That near the conduction-band bottom, and at so high a charge, (−2/−3) may not lie in the gap at all, given the error of the correction for the cell's size.", "At a charge of +2 and +1, where it isn't stable, the last carriers may be the band's own, which only so small a cell holds near the defect. The size correction reaches 3.3 eV, so the energy at a charge of −3 and −4 is less sure. Each charge's spin was chosen at a k-point that splits degenerate levels, and in PBEsol unless another came close there, so a higher one may be the true one.", "The remaining notes are on the crystal's structure and ground state.", "Another structure of this formula, one from the Materials Project in space group P-6m2, lies 5 meV per atom below the crystal.", "At its size, the gap in r²SCAN+rVV10 is typically 20 to 40% too narrow, by our tests, and can be under half the real one."]}, "run_times": {"this_property": ["Our DFT code, r²SCAN single point, 2 runs (6 atoms): 8 s (80 k-points) and 12 s (360 k-points) on 4 vCPUs (AMD EPYC).", "Our DFT code, r²SCAN single point with band energies, 4 runs (6 atoms): from 9 s (80 k-points, bands at 10 k-points) to 15 s (80 k-points, bands at 100 k-points) on 4 vCPUs (AMD EPYC), summing to 47 s.", "Our DFT code, HSE06 single point with band energies (6 atoms, 144 k-points, bands at 4 k-points): 81 s on 16 vCPUs (AMD EPYC).", "Our DFT code, r²SCAN DFPT Γ-point phonons, permittivity and Born charges with their ground state (6 atoms, 144 k-points, further k-points of its own for the field's response): 37 s on 16 vCPUs (AMD EPYC).", "pydefect, finite-size charge corrections, 58 runs: 2 to 5 s each on 4 vCPUs (AMD EPYC), summing to 2.5 min.", "Its runs, timed or not, include those on the perfect crystal, and any on an element, but not those behind its hull of competing phases."]}}